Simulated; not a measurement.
{"formula": "Ag2PbSiS4", "space_group": "I222", "property": "spin–orbit splittings at the band edges", "method": {"name": "r²SCAN with spin–orbit coupling", "program": "dft", "known_error": "In our tests on 11 semiconductors with no atom heavier than tellurium, r²SCAN's split-off energies were typically 5% under the measured ones (in Carrier and Wei, arXiv:cond-mat/0403409), while its gaps are usually too narrow, and its spin splittings have had only one test against measurement (Sakano et al., arXiv:1205.3005)."}, "notes": ["The bands, and so the gap, were made self-consistent with spin–orbit coupling, with no atom moved.", "Coordinates of k are in the reciprocal axes of the conventional cell.", "The remaining notes are on the crystal's structure and ground state.", "The ground state's two gaps alone don't show whether spin–orbit coupling has inverted the bands.", "r²SCAN puts Cu's and Ag's filled d levels too high, so such a compound's gap is typically 0.6 to 1.1 eV too narrow, and can close.", "With spin–orbit coupling a gap in r²SCAN is usually too narrow, unless the bands are inverted, so it needn't be nearer the real one than the gap without."], "caution": "Some of these results are doubtful; see the notes after them.", "values": {"r²SCAN_gap_without_the_coupling_eV": 0.86, "r²SCAN_gap_with_the_coupling_eV": 0.11, "valence_top_at": "zone-boundary point k = (0, 0, 1)", "conduction_bottom_at": "near k = (0, 0.77, 0.01)", "valence_spin_splitting_meV": 0, "valence_spin_splitting_coefficient_α_eV_Å": 0.08, "conduction_spin_splitting_meV": 440}, "measured": ["Measured on Ag2PbSiS4 (orthorhombic): band gap 1.87 eV."], "structure": {"cell": {"a": 6.786, "b": 6.902, "c": 7.484}, "sites": [["Ag", "4i", 0, 0, 0.2983], ["Pb", "2b", 0.5, 0, 0], ["Si", "2d", 0, 0.5, 0], ["S", "8k", 0.1814, 0.3196, 0.8371]], "relaxed_in": "r²SCAN", "starting_structure": "a calculated one, made by putting other elements into a structure from the Materials Project or the Crystallography Open Database and relaxing it with the learned potential PET-OMat"}, "ground_state": {"method": "r²SCAN", "program": "dft", "energy_above_hull_meV_per_atom": 11, "magnetic_order": "none"}, "notes_on_the_results": {"notes": ["In so narrow a gap the coupling may have inverted the bands, which this calculation doesn't check.", "r²SCAN's gap with the coupling, 0.11 eV, is well under HSE06's with spin–orbit coupling, 0.59, which can make the spin splittings many times too large.", "Without the coupling, neither edge is a threefold level that lies clear of the other bands, so no split-off energy is given.", "Spins at the valence edge: the band's two branches lie within 1 meV of each other. Near the zone-boundary point k = (0, 0, 1) they part by 2αk, with a linear coefficient α of 0.08 eV Å along [1 0 0] and under 0.05 across it. The spins point towards the point or away from it, in a radial pattern, one way where k lies along [0 0 1] and the other way where it lies across that. Their component along any one axis makes up at most 65% of their squared length, with each direction of k weighted by its splitting squared. Rashba's pattern makes up 0% of the spins' squared length, with the same weights.", "Spins at the conduction edge: the band's two branches lie 444 meV apart. The edge is a valley away from the k-points at which time reversal makes them meet, so it has no linear coefficient. Of such points the band comes nearest to the edge at the zone-boundary point k = (0, 0, 1), 167 meV higher, near which its branches part by 2αk, with α of 1.56 eV Å along [0 1 0], 1.21 along [1 0 0], and 0.33 at right angles to both.", "The remaining notes are on the crystal's structure and ground state.", "Another structure of this formula, one from OQMD in space group Ama2, lies 9 meV per atom below the crystal."]}, "run_times": {"this_property": ["r²SCAN+SOC single point with band energies (8 atoms, 96 k-points, with a search for the band edges over many further k-points): 17 s on 16 vCPUs (AMD EPYC)."]}}